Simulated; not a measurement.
{"formula": "ZrP2O7", "space_group": "Pa-3", "property": "orbital make-up of the electronic states", "method": {"name": "r²SCAN, with Löwdin's projections of the states", "program": "our DFT code", "known_error": "In our tests on 61 crystals, our DFT code and VASP agreed within 0.05 eV on a centre and 1 point on a share nine times in ten, but another choice of orbitals often changes a share by 10 to 60% of itself, and typically moves a centre by 0.1 eV, or by 0.3 for an early metal's d and 0.7 for a metal's p."}, "notes": ["Our DFT code projects the states on free atoms' orbitals, made orthogonal by Löwdin's method, and our own script averages over energy, so counts and shares are approximate.", "A shell's centre is the mean energy of the middle 80% of its filled states, over all its element's atoms, and its marks are the means around their 10% and 90% points. Its count includes its share of the bonds, so a formally empty shell has one too.", "What a shell has below the lowest energy that is counted, as in the 2s bands of N, O and F, is left out, so its count can be short.", "Energies are from the valence-band top, and states are counted down to −12 eV. A shell may have gaps between its marks, so its centre is a mean and needn't be a level. Weight in a distant band can pull a mark far out, and the centre too.", "The shares of the highest filled and the lowest empty state are means over any states that are degenerate with them. Those within 0.3 eV can differ, since a flatter band nearby can outweigh that state.", "The rest of the states lies in shells that aren't named, such as most elements' outer s, or in no orbital, as between the atoms. Most metals' empty p shells aren't projected on, so their neighbours' counts and shares take in part of that weight.", "The remaining notes are on the crystal's structure and ground state.", "A real form can lie above another if it is made at high pressure or temperature. DFT can also misrank two forms, as r²SCAN puts rutile above anatase, and hcp Co above bcc.", "The gap in r²SCAN is typically 20 to 30% too narrow, by our tests."], "structure": {"cell": {"a": 8.469}, "sites": [["Zr", "4a", 0, 0, 0], ["P", "8c", 0.3928, 0.3928, 0.3928], ["O", "4b", 0.5, 0.5, 0.5], ["O", "24d", 0.0572, 0.7241, 0.4217]], "relaxed_in": "r²SCAN", "starting_structure": "a calculated one from the Materials Project"}, "values": {"filled_shells": {"Zr 4d": {"electrons_per_atom": 1.7, "centre_eV": -3.89, "lower_mark_eV": -7.1, "upper_mark_eV": -1.2}, "P 3p": {"electrons_per_atom": 1.0, "centre_eV": -5.21, "lower_mark_eV": -9.4, "upper_mark_eV": -2.1}, "O 2p": {"electrons_per_atom": 5.0, "centre_eV": -2.67, "lower_mark_eV": -6.6, "upper_mark_eV": -0.3}}, "shares_within_0.3_eV_of_the_valence_band_top_percent": {"O 2p": 98, "Zr 4d": 1, "the rest": 1}, "shares_within_0.3_eV_of_the_conduction_band_bottom_percent": {"Zr 4d": 77, "O 2p": 9, "P 3p": 8, "the rest": 6}, "shares_of_the_highest_filled_state_percent": {"O 2p": 99, "the rest": 1}, "shares_of_the_lowest_empty_state_percent": {"Zr 4d": 77, "P 3p": 12, "O 2p": 5, "the rest": 7}}, "ground_state": {"method": "r²SCAN", "program": "our DFT code", "energy_above_hull_meV_per_atom": 18, "magnetic_order": "none"}, "notes_on_the_results": {"notes": ["The remaining notes are on the crystal's structure and ground state.", "The crystal lies 18 meV per atom above another structure of this formula, one built by analogy with a form of HfP₂O₇, in space group P2_1/c."]}, "run_times": {"this_property": ["Our DFT code, r²SCAN single point with density of states (40 atoms, 3×3×3 k-mesh, 7×7×7 k-mesh for the density of states): 32 s on 16 vCPUs (AMD EPYC)."]}}